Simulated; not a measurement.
{"formula": "Ir2PtZn8", "space_group": "Cmmm", "property": "optical response and colour of a metal", "method": {"name": "r²SCAN", "program": "dft", "known_error": "In our tests on 21 metals, its reflectance near 633 nm missed the measured one by 4 percentage points in the median, but by 19 to 28 in copper, TiN and AuAl₂, and in an earlier test by 38 in VN."}, "notes": ["The spectrum is that of independent particles, without local fields or spin–orbit coupling. The free electrons' damping isn't calculated, but taken as 0.1 eV. The transitions between bands are smeared by 0.1 eV, and their lifetimes, which would smooth peaks and dips, are left out.", "A reflectance is a flat surface's at normal incidence, and the colour is that of its mirror reflection in daylight. They and ε are means over polarisations. The film is free-standing and has that mean ε, and the sunlight is AM1.5G. The sphere is far smaller than the wavelength, and a value for a range is a mean over photon energy.", "The lowest plasmon is taken as the first energy at which ε₁ rises through zero with an ε₂ under 2, or under 5 if that zero is sharp. The strongest peak of energy loss can lie far higher. Over 8 eV ε₁ often grazes zero, so the plasmon can be many eV wide, and another zero could have counted. Its energy hasn't been tested against measurement."], "structure": {"cell": {"a": 7.775, "b": 10.149, "c": 4.149}, "sites": [["Ir", "4i", 0, 0.1248, 0], ["Pt", "2c", 0.5, 0, 0.5], ["Zn", "4h", 0.1683, 0, 0.5], ["Zn", "4j", 0, 0.2531, 0.5], ["Zn", "8p", 0.1664, 0.3644, 0]], "relaxed_in": "r²SCAN", "starting_structure": "a calculated one from the Alexandria database"}, "values": {"unscreened_plasma_energy_of_free_electrons_eV": 4.75, "least_unscreened_plasma_energy_over_polarisations_eV": 3.87, "polarisation_of_plasmon_and_onset": "along c", "lowest_plasmon_eV": 15.38, "interband_onset_eV": null, "reflectance_percent": {"450 nm": 52, "550 nm": 59, "633 nm": 63, "650 nm": 64}, "permittivity_at_633_nm": {"ε1": -8.8, "ε2": 18}, "interband_ε2": {"0.5 eV": 66, "0.75 eV": 46, "1 eV": 46, "1.25 eV": 31, "1.5 eV": 26, "2 eV": 17, "3 eV": 9.5, "5 eV": 7.3}, "plasmonic_quality_−ε1/ε2_at_633_nm": 0.48, "colour_CIELAB": {"L*": 81, "a*": -1, "b*": 7, "C*": 7}, "sunlight_absorbed_by_an_opaque_piece_percent": 36, "daylight_through_a_10_nm_film_percent": 27, "width_of_hyperbolic_range_eV": 0.0, "absorption_of_a_small_sphere_in_water_um2_per_um3": {"400 to 700 nm": 20, "700 to 1350 nm": 4.4}, "mean_interband_ε2_from_800_to_2500_nm": 41}, "ground_state": {"method": "r²SCAN", "program": "dft", "energy_above_hull_meV_per_atom": 81, "magnetic_order": "none"}, "notes_on_the_results": {"notes": ["The free electrons' plasma energy is 4.75 eV (4.4 along a, 3.9 along b and 5.8 along c). The plasmon is given for light polarised along c, where the crystal conducts best. That polarisation's ε₁ first rises through zero at 3.92 eV, but with an ε₂ of 7.4 that is too damped to count as a plasmon. The lowest zero that is sharp, or has little loss, is the plasmon at 15.38 eV.", "For light polarised along c, the ε₂ of the transitions between bands is already over 1 at 0.3 eV, the lowest energy that is looked at, so no onset is given. A clear window, in which it stays under 1 just above the plasmon, is looked for only where the plasmon lies under 5 eV.", "At 633 nm, by axis, ε is −5.5 + 11i along a, −7.0 + 22i along b and −14 + 21i along c. Depending on the polarisation, it reflects 57% along a, 62% along b and 69% along c, a contrast of 13 points by the unrounded values.", "The absorption of a small sphere of it in water has no strong, clear peak between 0.5 and 5 eV, but rises to 63 μm² per μm³ by 5 eV. The sphere's plasmon needs ε₁ near −3.5 and a small ε₂.", "From 2.60 eV to 3.92 eV, ε₁ is negative for one polarisation and positive for another, and that is the widest of several such stretches. But to count as hyperbolic it has to be larger in size than ε₂ in both, and no such range is 0.05 eV wide. Within that stretch it comes nearest at 2.88 eV, where ε is 1.5 + 10i along a, −5.6 + 13i along b and −3.9 + 6.8i along c."]}, "run_times": {"this_property": ["r²SCAN single point with independent-particle optics (11 atoms, 336 k-points, 168-point k-mesh for the optics, 143 bands, k·p interpolation between the k-points): 86 s on 4 vCPUs (AMD EPYC)."]}}